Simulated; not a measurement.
{"formula": "MgVPd2", "space_group": "P4/mmm", "property": "magnetic moments under pressure", "method": {"name": "r²SCAN, from cells of slightly less and more volume with the shape and atoms relaxed, at 0 K", "program": "dft", "known_error": "In our tests of r²SCAN on three strongly magnetic metals, the net moment's fall with pressure was within 12% of the measured one in two of them, but three times too small in YFe₂, and in 29 crystals whose d ln m/d ln V was 1 or more, another meta-GGA found no magnetic order in half, and typically differed by a factor of two in the rest."}, "notes": ["The remaining notes are on the crystal's structure and ground state.", "r²SCAN can give a metal moments that are too large, or that the real one lacks, and can choose the wrong order."], "values": {"log_moment_slope_with_log_volume": 1.29, "hydrostatic_bulk_modulus_GPa": 126}, "structure": {"cell": {"a": 2.87, "c": 7.357}, "sites": [["Mg", "1a", 0, 0, 0], ["V", "1b", 0, 0, 0.5], ["Pd", "2h", 0.5, 0.5, 0.2535]], "relaxed_in": "r²SCAN", "starting_structure": "a calculated one from the Alexandria database"}, "ground_state": {"method": "r²SCAN", "program": "dft", "energy_above_hull_meV_per_atom": 48, "magnetic_order": "antiferromagnetic"}, "notes_on_the_results": {"notes": ["With 2% less and more volume (steps of 0.02 in ln V), and the shape and atoms relaxed, in the same magnetic order, the pressure changes by +2.64 and −2.40 GPa, which is a bulk modulus of 126 GPa. Each 1% of volume changes a by 0.36% and c by 0.28%.", "The integral of the spin density's size, which is 0.62 μB per atom, changes by −2.68% when squeezed and by +2.49% when stretched, so d ln m/d ln V is 1.29."]}, "run_times": {"this_property": ["r²SCAN relaxation in a fixed cell, 8 runs (8 atoms, 720 k-points, spin-polarised): from 18 s to 36 s (both of those: 1 step) on 16 vCPUs (Intel Xeon), summing to 3.8 min."]}}